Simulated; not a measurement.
{"formula": "ScCu2AgGa2", "space_group": "P-3m1", "property": "electric field gradients and quadrupole couplings", "method": {"name": "r²SCAN", "program": "dft", "known_error": "In our tests on 74 crystals, 83 quadrupole couplings of various elements lay typically 10% from the measured ones, and within 25% four times in five, though small ones can be far off."}, "notes": ["The gradients are for atoms at rest. Vzz is the tensor's principal value of largest size. A coupling is the size of eQVzz/h, for the isotope's tabulated quadrupole moment Q (Stone, IAEA, INDC(NDS)-0833, 2021)."], "caution": "Some of these results are doubtful; see the notes after them.", "structure": {"cell": {"a": 4.251, "c": 5.944}, "sites": [["Sc", "1a", 0, 0, 0], ["Cu", "2d", "1/3", "2/3", 0.2642], ["Ag", "1b", 0, 0, 0.5], ["Ga", "2d", "1/3", "2/3", 0.744]], "relaxed_in": "r²SCAN", "starting_structure": "a calculated one from the Alexandria database"}, "values": {"sites": {"Sc": {"Vzz_1e21_V_per_m2": -1.83, "asymmetry": 0.0, "isotope": "45Sc", "quadrupole_coupling_size_MHz": 9.75, "highest_NQR_line_MHz": 2.09}, "Cu": {"Vzz_1e21_V_per_m2": 2.67, "asymmetry": 0.0, "Vzz_axis": "along c", "isotope": "63Cu", "quadrupole_coupling_size_MHz": 14.2, "highest_NQR_line_MHz": 7.11}, "Ag": {"Vzz_1e21_V_per_m2": -2.45, "asymmetry": 0.0}, "Ga": {"Vzz_1e21_V_per_m2": 9.19, "asymmetry": 0.0, "isotope": "69Ga", "quadrupole_coupling_size_MHz": 38.0, "highest_NQR_line_MHz": 19.0}}}, "ground_state": {"method": "r²SCAN", "program": "dft", "energy_above_hull_meV_per_atom": 71, "magnetic_order": "none"}, "notes_on_the_results": {"notes": ["By Löwdin's projections, Cu's d orbitals hold 9.71 electrons, and dxy + dx²−y² − (dxz + dyz)/2 − dz² is −0.03, with z along the axis of Vzz. These counts move charge from anions to cations, so they compare only between sites with like neighbours, and to about 0.03 electron. A positive imbalance makes Vzz more positive, but uneven p orbitals, which aren't counted, often outweigh it.", "At Sc, Ag and Ga, a coarser mesh of k-points may change the gradient by up to a quarter, or by 0.04 × 10²¹ V/m² where it is small."]}, "run_times": {"this_property": ["r²SCAN single point with electric field gradients (6 atoms, 5,082 k-points): 16 s on 16 vCPUs (AMD EPYC).", "r²SCAN single point with electric field gradients (6 atoms, 2,304 k-points): 26 s on 4 vCPUs (Intel Xeon).", "r²SCAN single point (6 atoms, 1,152 k-points): 25 s on 4 vCPUs (Intel Xeon).", "Together these used 7.7 vCPU-minutes."]}}